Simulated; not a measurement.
{"formula": "SrScMg2In4", "space_group": "R-3m", "property": "plasma frequency and Fermi velocity", "method": {"name": "r²SCAN", "program": "The DFT code and BoltzTraP2 26.3.1", "known_error": "In our tests on 28 metals, its plasma frequencies missed the measured ones by 13% in the median and were mostly too high, most of all in the magnets Fe and FeSn, at 1.7 and 2.6 times the measured."}, "notes": ["BoltzTraP2 interpolated the bands from 968 irreducible k-points. The sums over the Fermi surface are at 300 K, without spin–orbit coupling. The plasma frequency is Drude's, unscreened. All electrons are taken to have one mean free path λ, which isn't calculated. Correlations that make electrons heavier are left out."], "structure": {"cell": {"a": 4.836, "c": 31.584}, "sites": [["Sr", "3a", 0, 0, 0], ["Sc", "3b", 0, 0, 0.5], ["Mg", "6c", 0, 0, 0.2335], ["In", "6c", 0, 0, 0.1268], ["In", "6c", 0, 0, 0.3999]], "relaxed_in": "r²SCAN", "starting_structure": "a calculated one from the Alexandria database"}, "values": {"plasma_frequency_eV": 3.51, "rms_fermi_velocity_1e5_m_per_s": 5.54, "resistivity_times_mean_free_path_1e-16_ohm_m2": 23.4, "lowest_plasma_frequency_eV": 3.06, "highest_plasma_frequency_eV": 3.72, "resistivity_times_mean_free_path_along_best_axis_1e-16_ohm_m2": 21.2, "resistivity_times_mean_free_path_along_worst_axis_1e-16_ohm_m2": 29.5}, "ground_state": {"method": "r²SCAN", "program": "dft", "energy_above_hull_meV_per_atom": 102, "magnetic_order": "none"}, "notes_on_the_results": {"notes": ["The plasma frequency is 3.72 eV in the ab plane and 3.06 along c, with a root mean square of 3.51. On their own k-mesh, these sums have 0.41 states per eV and atom at the Fermi level.", "The resistivity times λ is 21.2 × 10⁻¹⁶ Ω m² in the ab plane and 29.5 along c, with a harmonic mean of 23.4."]}, "run_times": {"this_property": ["r²SCAN single point with band energies (8 atoms, 256 k-points, bands at 49 k-points): 22 s on 4 vCPUs (Intel Xeon).", "r²SCAN single point with band energies, 6 runs (8 atoms, 256 k-points): from 9 s (bands at 132 k-points) to 42 s (bands at 968 k-points) on 16 vCPUs (Intel Xeon), summing to 1.9 min.", "BoltzTraP2, band interpolation and Boltzmann transport, 4 runs (8 atoms): from 5 s (6 bands, 132 irreducible k-points) to 7 s (7 bands, 968 irreducible k-points) on 4 vCPUs (AMD EPYC), summing to 23 s.", "Together these used 33 vCPU-minutes."]}}